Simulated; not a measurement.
{"formula": "CaIr4Si3", "space_group": "P4/mmm", "property": "relaxed structure and formation energy", "method": {"name": "r²SCAN", "program": "our DFT code", "known_error": "On alloys and other crystals with few anions or none in our tests, it missed measured formation enthalpies by 0.05 eV per atom and volumes by 1.5% on average. Its competing phases and elements may have used any of our builds. Put on one zero, their energies agreed within 0.13 meV per atom in nine of ten, but about one magnetic run in fifty ended in another state."}, "notes": ["A learned potential took the relaxation's first steps, and DFT finished it. No distortion of lower symmetry was looked for, except any that an order of spins or orbitals brings, so the crystal may be unstable against one.", "The values with spin–orbit coupling rest on a further run, with no atom moved. All the others leave it out. In our tests on six compounds, our DFT code and VASP differed by 0.01 eV per atom on average in the coupling's effect on the formation energy.", "The hull is built from a list of measured and predicted phases of these elements, in the same method. Most of those were relaxed by a learned potential and then loosely by DFT, which in a few left the potential's cell as it was.", "In our tests the cohesive energies of 22 transition metals missed by 0.4 eV per atom on average, and a compound carries its elements' errors in proportion.", "The states at the Fermi level are averaged over about 0.1 eV.", "A label such as Si1 counts that element's sites, in the structure's order.", "The formation energy is relative to fcc Ca, fcc Ir and diamond Si.", "Our list of phases has no other structure of this formula, so none was compared."], "values": {"formation_energy_eV_per_atom": -0.848, "energy_above_hull_meV_per_atom": 37, "cohesive_energy_eV_per_atom": 6.42, "band_gap_eV": 0.0, "states_at_fermi_level_per_eV_per_atom": 0.33, "unenhanced_sommerfeld_coefficient_mJ_per_K2_per_mol_of_atoms": 0.78, "density_g_per_cm3": 11.67, "volume_Å3_per_atom": 15.88, "magnetic_order": "none", "formation_energy_with_spin_orbit_eV_per_atom": -0.824, "band_gap_with_spin_orbit_eV": 0.0, "states_at_fermi_level_with_spin_orbit_per_eV_per_atom": 0.35, "dimensions_of_bonding": 3, "is_polar": false, "nearest_neighbours_Å": {"Ir–Si": 2.35, "Ca–Si": 3.12}, "neighbours": {"Ca": "8 Si at 3.12 Å and 8 Ir at 3.18 Å", "Ir": "4 Si (2 at 2.35 and 2 at 2.48 Å), 5 Ir (4 at 2.85 and 1 at 2.87 Å) and 2 Ca at 3.18 Å", "Si1": "8 Ir at 2.48 Å [cube]", "Si2": "4 Ir at 2.35 Å, 1 Si at 2.53 Å and 4 Ca at 3.12 Å"}, "lowest_mixture_of_other_formulas": [{"formula": "Ca5Ir19Si12", "space_group": "P-62m", "share_of_atoms": 0.643, "formation_energy_eV_per_atom": -0.89, "structure_is_by_analogy": true}, {"formula": "IrSi", "space_group": "Pnma", "share_of_atoms": 0.179, "formation_energy_eV_per_atom": -0.731, "structure_is_from": "the Materials Project"}, {"formula": "CaIr2Si2", "space_group": "I4/mmm", "share_of_atoms": 0.179, "formation_energy_eV_per_atom": -1.022, "structure_is_by_analogy": true}], "energy_above_that_mixture_meV_per_atom": 37}, "structure": {"cell": {"a": 4.038, "c": 7.793}, "sites": [["Ca", "1a", 0, 0, 0], ["Ir", "4i", 0, 0.5, 0.316], ["Si", "1b", 0, 0, 0.5], ["Si", "2h", 0.5, 0.5, 0.1621]], "relaxed_in": "r²SCAN", "before_relaxation": {"source": "a calculated one from the Alexandria database", "space_group": "P4/mmm", "cell": {"a": 4.056, "c": 7.867}, "sites": [["Ca", "1a", 0, 0, 0], ["Ir", "4i", 0, 0.5, 0.3161], ["Si", "1b", 0, 0, 0.5], ["Si", "2h", 0.5, 0.5, 0.1587]]}}, "notes_on_the_results": {"notes": ["The relaxed crystal is itself among the listed phases, one from Alexandria.", "No lower state came from starting with parallel spins."]}, "run_times": {"relaxation_and_ground_state": ["The learned potential PET-MAD, first guess at the structure, which DFT may not use (8 atoms): 11 s on 4 vCPUs (AMD EPYC).", "Our DFT code, r²SCAN single point, 5 runs (8 atoms): from 8 s (64 k-points, spin-polarised) to 16 s (720 k-points) on 4 vCPUs (AMD EPYC), summing to 54 s.", "Our DFT code, r²SCAN relaxation (8 atoms, 294 k-points, 5 steps): 14 s on 4 vCPUs (AMD EPYC).", "Our DFT code, r²SCAN relaxation (8 atoms, 720 k-points, 4 steps): 12 s on 16 vCPUs (AMD EPYC).", "Our DFT code, r²SCAN single point with band energies (8 atoms, 384 k-points, bands at 160 k-points): 16 s on 4 vCPUs (AMD EPYC).", "Our DFT code, r²SCAN single point with density of states (8 atoms, 144 k-points, 1,152-point k-mesh for the density of states): 16 s on 4 vCPUs (AMD EPYC).", "Our DFT code, r²SCAN+SOC single point with density of states (8 atoms, 144 k-points, 1,152-point k-mesh for the density of states): 23 s on 16 vCPUs (Intel Xeon).", "Together these used 17 vCPU-minutes."]}}